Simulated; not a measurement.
{"formula": "CuP3O8", "space_group": "C2/m", "property": "Bader charges", "method": {"name": "r²SCAN, with Bader's analysis of the density", "program": "our DFT code", "known_error": "In our tests on over 100 crystals, our DFT code's and VASP's mean charges of an element differed by 0.01 e in the median, and by about 0.3 e at most, in perchlorates, where our DFT code's match a calculation with all the electrons."}, "notes": ["Sites are numbered by element in the order of the structure's list, and are given only where an element's atoms differ by 0.05 e or more.", "A Bader charge is not an oxidation state: in a salt it's usually smaller, and in an alloy it also counts how the atoms share the space.", "Our own script averages the atoms' charges, and gives any maximum of the density on a bond between two like atoms of a non-metal or metalloid to those atoms.", "The remaining notes are on the crystal's structure and ground state.", "r²SCAN binds monovalent Cu in oxides too weakly against divalent Cu and the metal, by about 0.1 eV for each Cu atom in our test against measurement. So it makes Cu₂O unstable against CuO and Cu, though the real one is stable.", "r²SCAN puts Cu's and Ag's filled d levels too high, so such a compound's gap is typically 0.8 to 1.5 eV too narrow, and can close."], "caution": "The crystal's structure or ground state is in some doubt; see the notes after the results.", "values": {"mean_charges_e": {"Cu": 0.76, "P": 3.9, "O": -1.56}, "charges_of_unlike_sites_e": {"O1": -1.59, "O2": -1.5, "O3": -1.58}, "mean_basin_volumes_Å3": {"Cu": 20.4, "P": 2.7, "O": 14.1}}, "structure": {"cell": {"a": 7.655, "b": 4.846, "c": 8.036, "beta": 100.86}, "sites": [["Cu", "2a", 0, 0, 0], ["P", "2c", 0, 0, 0.5], ["P", "4i", 0.3156, 0, 0.3164], ["O", "4i", 0.2056, 0, 0.4593], ["O", "4i", 0.2182, 0, 0.1395], ["O", "8j", 0.0597, 0.2438, 0.6523]], "relaxed_in": "r²SCAN", "starting_structure": "a calculated one from the Open Quantum Materials Database"}, "ground_state": {"method": "r²SCAN", "program": "our DFT code", "energy_above_hull_meV_per_atom": 77, "magnetic_order": "none"}, "notes_on_the_results": {"notes": ["The basins leave out 4% of the cell, where the density is under 0.001 electrons per bohr³.", "The remaining notes are on the crystal's structure and ground state.", "The crystal's relaxation moved far from the starting structure."]}, "run_times": {"this_property": ["Our DFT code, r²SCAN single point with Bader charges (12 atoms, 256 k-points): 36 s on 4 vCPUs (AMD EPYC)."]}}